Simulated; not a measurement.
{"formula": "YAgSnSe3", "space_group": "Cmcm", "property": "infrared spectrum", "method": {"name": "r²SCAN, from the harmonic vibrations at Γ and the Born charges", "program": "dft", "known_error": "In our tests of r²SCAN on 200 measured infrared and Raman lines of 41 crystals, half of the frequencies were within 1.6% and nine in ten within 7%, soft ones worst, but no intensity was compared with a measurement."}, "notes": ["By symmetry, the optical modes are 5Ag + 4B1g + B2g + 5B3g, seen in Raman spectra alone; 6B1u + 6B2u + 4B3u, seen in infrared spectra alone; and 2Au, seen in neither.", "Only a few kinds of bond are examined in naming a mode's motion, so it may also stretch others.", "The lines are at their harmonic, transverse frequencies, and a negative one is imaginary. Stability away from Γ wasn't calculated. Intensities are areas, averaged over directions and for a mole of the formula as it's written. A relative one has the largest as 100, and is null where symmetry forbids the line. Brackets give the direction of the field that is absorbed. Only the main shares of the kinetic energy are given.", "The values leave out spin–orbit coupling.", "The remaining notes are on the crystal's structure and ground state.", "r²SCAN puts Cu's and Ag's filled d levels too high, so such a compound's gap is typically 0.6 to 1.1 eV too narrow, and can close."], "caution": "Some of these results are doubtful; see the notes after them.", "structure": {"cell": {"a": 4.114, "b": 13.544, "c": 10.736}, "sites": [["Ag", "4c", 0, 0.4705, 0.25], ["Y", "4a", 0, 0, 0], ["Sn", "4c", 0, 0.7569, 0.25], ["Se", "4c", 0, 0.0962, 0.25], ["Se", "8f", 0, 0.3569, 0.0562]], "relaxed_in": "r²SCAN", "starting_structure": "a calculated one from the Open Quantum Materials Database"}, "values": {"infrared_active_lines": 16, "strongest_line_cm-1": null, "as_calculated_for_the_unstable_structure": {"strongest_line_cm-1": 134, "its_intensity_km_per_mol": 534, "total_intensity_km_per_mol": 2474, "highest_polar_longitudinal_frequency_cm-1": 214, "lines": [{"frequency_cm-1": -68, "symmetry": "B3u (∥ a)", "relative_intensity": 91, "raman_active": false, "kinetic_energy": "Sn 67%, Se 27%"}, {"frequency_cm-1": -57, "symmetry": "B1g", "relative_intensity": null, "raman_active": true, "kinetic_energy": "Sn 94%"}, {"frequency_cm-1": -35, "symmetry": "B1u (∥ c)", "relative_intensity": 42, "raman_active": false, "kinetic_energy": "Sn 76%, Se 16%"}, {"frequency_cm-1": 40, "symmetry": "Ag", "relative_intensity": null, "raman_active": true, "kinetic_energy": "Sn 51%, Ag 33%, Se 15%"}, {"frequency_cm-1": 41, "symmetry": "B3g", "relative_intensity": null, "raman_active": true, "kinetic_energy": "Sn 79%, Se 16%"}, {"frequency_cm-1": 49, "symmetry": "B1u (∥ c)", "relative_intensity": 14, "raman_active": false, "kinetic_energy": "Se 69%, Y 24%"}, {"frequency_cm-1": 52, "symmetry": "Au", "relative_intensity": null, "raman_active": false, "kinetic_energy": "Se 68%, Y 32%"}, {"frequency_cm-1": 58, "symmetry": "B1g", "relative_intensity": null, "raman_active": true, "kinetic_energy": "Ag 78%, Se 19%"}, {"frequency_cm-1": 63, "symmetry": "B3u (∥ a)", "relative_intensity": 0, "raman_active": false, "kinetic_energy": "Ag 63%, Se 23%"}, {"frequency_cm-1": 66, "symmetry": "B2u (∥ b)", "relative_intensity": 72, "raman_active": false, "kinetic_energy": "Se 44%, Sn 42%"}, {"frequency_cm-1": 70, "symmetry": "B3g", "relative_intensity": null, "raman_active": true, "kinetic_energy": "Ag 57%, Se 28%"}, {"frequency_cm-1": 75, "symmetry": "B2u (∥ b)", "relative_intensity": 17, "raman_active": false, "kinetic_energy": "Ag 41%, Sn 26%, Se 24%"}, {"frequency_cm-1": 80, "symmetry": "Ag", "relative_intensity": null, "raman_active": true, "kinetic_energy": "Sn 48%, Ag 32%, Se 20%"}, {"frequency_cm-1": 86, "symmetry": "B1u (∥ c)", "relative_intensity": 1, "raman_active": false, "kinetic_energy": "Se 43%, Ag 34%, Y 23%"}, {"frequency_cm-1": 105, "symmetry": "B1g", "relative_intensity": null, "raman_active": true, "kinetic_energy": "Se 96%"}, {"frequency_cm-1": 113, "symmetry": "B3g", "relative_intensity": null, "raman_active": true, "kinetic_energy": "Se 90%"}, {"frequency_cm-1": 115, "symmetry": "B2g", "relative_intensity": null, "raman_active": true, "kinetic_energy": "Se 100%"}, {"frequency_cm-1": 126, "symmetry": "Ag", "relative_intensity": null, "raman_active": true, "kinetic_energy": "Se 98%"}, {"frequency_cm-1": 126, "symmetry": "B1u (∥ c)", "relative_intensity": 58, "raman_active": false, "kinetic_energy": "Y 56%, Se 43%"}, {"frequency_cm-1": 128, "symmetry": "B2u (∥ b)", "relative_intensity": 2, "raman_active": false, "kinetic_energy": "Y 76%"}, {"frequency_cm-1": 134, "symmetry": "B3u (∥ a)", "relative_intensity": 100, "raman_active": false, "kinetic_energy": "Y 73%, Se 26%"}, {"frequency_cm-1": 135, "symmetry": "Au", "relative_intensity": null, "raman_active": false, "kinetic_energy": "Y 68%, Se 32%"}, {"frequency_cm-1": 146, "symmetry": "B1g", "relative_intensity": null, "raman_active": true, "kinetic_energy": "Se 82%, Ag 18%", "motion": "stretches Ag–Se"}, {"frequency_cm-1": 147, "symmetry": "B3u (∥ a)", "relative_intensity": 2, "raman_active": false, "kinetic_energy": "Se 81%, Ag 17%", "motion": "stretches Ag–Se"}, {"frequency_cm-1": 149, "symmetry": "B3g", "relative_intensity": null, "raman_active": true, "kinetic_energy": "Se 95%"}, {"frequency_cm-1": 149, "symmetry": "B2u (∥ b)", "relative_intensity": 19, "raman_active": false, "kinetic_energy": "Se 90%", "motion": "stretches Ag–Se"}, {"frequency_cm-1": 151, "symmetry": "B1u (∥ c)", "relative_intensity": 9, "raman_active": false, "kinetic_energy": "Y 49%, Se 37%"}, {"frequency_cm-1": 160, "symmetry": "Ag", "relative_intensity": null, "raman_active": true, "kinetic_energy": "Se 79%, Ag 21%", "motion": "stretches Ag–Se"}, {"frequency_cm-1": 181, "symmetry": "Ag", "relative_intensity": null, "raman_active": true, "kinetic_energy": "Se 88%", "motion": "stretches Ag–Se"}, {"frequency_cm-1": 182, "symmetry": "B2u (∥ b)", "relative_intensity": 0, "raman_active": false, "kinetic_energy": "Se 55%, Y 27%, Ag 17%", "motion": "stretches Ag–Se"}, {"frequency_cm-1": 185, "symmetry": "B3g", "relative_intensity": null, "raman_active": true, "kinetic_energy": "Se 71%, Ag 27%", "motion": "stretches Ag–Se"}, {"frequency_cm-1": 186, "symmetry": "B1u (∥ c)", "relative_intensity": 0, "raman_active": false, "kinetic_energy": "Se 49%, Y 28%, Ag 23%", "motion": "stretches Ag–Se"}, {"frequency_cm-1": 188, "symmetry": "B2u (∥ b)", "relative_intensity": 34, "raman_active": false, "kinetic_energy": "Y 58%, Se 32%"}]}}, "ground_state": {"method": "r²SCAN", "program": "dft", "energy_above_hull_meV_per_atom": 91, "magnetic_order": "none"}, "notes_on_the_results": {"notes": ["The second strongest line, at 68i cm⁻¹, is 91% as strong as the strongest, so a small error could make them change places. No line or strength counts as a value, since the structure is unstable.", "The Born charges, as means over directions and each element's atoms, are 0.83 for Ag, 4.14 for Y, 4.91 for Sn and −3.29 for Se. A line's dipole needn't follow from the mean Born charges, since their principal values run from 0.44 to 1.21 for Ag, from 3.95 to 6.02 for Sn and from −3.83 to −2.17 for Se.", "An imaginary frequency means that in r²SCAN the crystal would distort along that vibration. Moving the atoms along the vibration at 68i cm⁻¹ would lower the space group to Ama2."]}, "run_times": {"this_property": ["r²SCAN DFPT Γ-point phonons, permittivity and Born charges with their ground state (12 atoms, 81 k-points, 300-point k-mesh for the density and further k-points of its own for the field's response): 3.2 min on 16 vCPUs (Intel Xeon)."]}}